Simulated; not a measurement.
{"formula": "Ni2NbSn", "space_group": "Fm-3m", "property": "relaxed structure and formation energy", "method": {"name": "r²SCAN", "program": "dft", "known_error": "On alloys and other crystals with few anions or none in our tests, it missed measured formation enthalpies by 0.05 eV per atom and volumes by 1.5% on average."}, "notes": ["A learned potential took the relaxation's first steps, and DFT finished it. No distortion of lower symmetry was looked for, except any that an order of spins or orbitals brings, so the crystal may be unstable against one.", "The values with spin–orbit coupling rest on a further run, with no atom moved. All the others leave it out.", "The hull is built from a list of measured and predicted phases of these elements, in the same method. Most of those were relaxed by a learned potential and then loosely by DFT, which in a few left the potential's cell as it was.", "In our tests the cohesive energies of 22 transition metals missed by 0.4 eV per atom on average, and a compound carries its elements' errors in proportion.", "The states at the Fermi level are averaged over about 0.1 eV.", "A real form can lie above another if it is made at high pressure or temperature. DFT can also misrank two forms, as r²SCAN puts rutile above anatase, and hcp Co above bcc.", "r²SCAN puts grey tin, the reference for Sn, about 0.1 eV per atom too far below white tin, the metal (against the real difference in Mehl et al., arXiv:2010.07168). So a metal's formation energy can be about 0.1 eV too high for each Sn atom, as our fit to measured intermetallics also finds, with a wide scatter. That changes its energy above the hull only where elemental Sn is a competing phase."], "values": {"formation_energy_eV_per_atom": -0.197, "energy_above_hull_meV_per_atom": 87, "cohesive_energy_eV_per_atom": 4.95, "band_gap_eV": 0.0, "states_at_fermi_level_per_eV_per_atom": 0.51, "unenhanced_sommerfeld_coefficient_mJ_per_K2_per_mol_of_atoms": 1.21, "density_g_per_cm3": 9.4, "volume_Å3_per_atom": 14.53, "magnetic_order": "none", "formation_energy_with_spin_orbit_eV_per_atom": -0.196, "band_gap_with_spin_orbit_eV": 0.0, "states_at_fermi_level_with_spin_orbit_per_eV_per_atom": 0.51, "dimensions_of_bonding": 3, "is_polar": false, "nearest_neighbours_Å": {"Ni–Nb": 2.66, "Ni–Sn": 2.66}, "neighbours": {"Ni": "4 Sn at 2.66 Å, 4 Nb at 2.66 Å and 6 Ni at 3.07 Å", "Nb": "8 Ni at 2.66 Å and 6 Sn at 3.07 Å", "Sn": "8 Ni at 2.66 Å and 6 Nb at 3.07 Å"}, "lowest_mixture_of_other_formulas": [{"formula": "Nb4Ni5Sn5", "space_group": "I-4", "share_of_atoms": 0.603, "formation_energy_eV_per_atom": -0.295, "structure_is_from": "OQMD"}, {"formula": "NbNi3", "space_group": "Pmmn", "share_of_atoms": 0.31, "formation_energy_eV_per_atom": -0.281, "structure_is_from": "the Materials Project"}, {"formula": "Ni3Sn2", "space_group": "Pnma", "share_of_atoms": 0.086, "formation_energy_eV_per_atom": -0.215, "structure_is_from": "the Materials Project"}], "energy_above_that_mixture_meV_per_atom": 87}, "measured": ["Measured at an unlisted temperature: a = 6.179 Å (Wernick et al., Materials Letters 2, 90, 1983; COD 1539316). The relaxed volume is 1.4% smaller.", "Measurements find no magnetic order (quoted by Sreenivasa Reddy et al., arXiv:1603.01104, 2016).", "The measured Debye temperature is 206 K (quoted by Sreenivasa Reddy et al., Journal of Physics Condensed Matter, 2016).", "The measured superconducting critical temperature is 3.4 K (quoted by Winterlik et al., arXiv:0808.2356, 2008).", "Another published value of the superconducting critical temperature is 2.9 K (quoted by Sreenivasa Reddy et al., arXiv:1603.01104, 2016).", "The measured Sommerfeld coefficient is 5.15 mJ/K² per mole of formula units (quoted by Sreenivasa Reddy et al., arXiv:1603.01104, 2016).", "Another published value of the Sommerfeld coefficient is 4 mJ/K² per mole of formula units (quoted by Sreenivasa Reddy et al., arXiv:1603.01104, 2016).", "Measured: Sommerfeld coefficient 1.29 mJ/(K²·mol of atoms) (Heusler).", "Measured: density 9.34 g/cm³ (AlCu2Mn type, powder, X-ray density).", "Measured: volume 14.58 Å³/atom (diffraction).", "Measured: volume 14.74 Å³/atom (diffraction)."], "structure": {"cell": {"a": 6.149}, "sites": [["Ni", "8c", 0.25, 0.25, 0.25], ["Nb", "4a", 0, 0, 0], ["Sn", "4b", 0.5, 0.5, 0.5]], "relaxed_in": "r²SCAN", "before_relaxation": {"source": "a measured one from the Crystallography Open Database", "space_group": "Fm-3m", "cell": {"a": 6.179}, "sites": [["Ni", "8c", 0.25, 0.25, 0.25], ["Nb", "4a", 0, 0, 0], ["Sn", "4b", 0.5, 0.5, 0.5]]}}, "notes_on_the_results": {"notes": ["The formation energy is relative to ferromagnetic fcc Ni, bcc Nb and grey Sn.", "Another structure of this formula, one from Alexandria in space group P6_3/mmc, lies 47 meV per atom below the crystal. That structure has a formation energy of −0.244 eV per atom and 14.8 Å³ per atom, and is listed with 8 atoms in its primitive cell. On its own mesh of k-points, that structure's gap is zero in r²SCAN.", "The relaxed crystal is itself among the listed phases, one from the Materials Project, and the Materials Project or the COD lists a sample in its space group.", "No lower state came from starting with parallel or opposed spins."]}, "run_times": {"relaxation_and_ground_state": ["r²SCAN single point, 7 runs: from 3 s (4 atoms, 8×8×8 k-mesh, light settings) to 81 s (8 atoms, 256 k-points, spin-polarised, light settings) on 4 vCPUs, summing to 2.2 min.", "r²SCAN relaxation, 2 runs (4 atoms, 4 steps): 5 s (9×9×9 k-mesh) and 19 s (15×15×15 k-mesh) on 4 vCPUs.", "r²SCAN single point with band energies (4 atoms, 9×9×9 k-mesh, bands at 132 k-points): 4 s on 4 vCPUs (Intel Xeon 6975P-C).", "r²SCAN single point with density of states (4 atoms, 13×13×13 k-mesh): 6 s on 4 vCPUs (Intel Xeon 6975P-C).", "r²SCAN+SOC single point with density of states (4 atoms, 13×13×13 k-mesh): 99 s on 4 vCPUs (AMD EPYC 7R43).", "Together these used 18 vCPU-minutes."]}}